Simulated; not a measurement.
{"property": "binding energies and charge levels of a defect pair", "host": "litharge-type SnO", "formula": "SnO", "space_group": "P4/nmm", "defect": "Na on a site of Sn next to Na on a site of Sn", "symbol": "Na_Sn–Na_Sn", "method": "The defects' values and the gaps are calculated by DFT, and not measured. The main ones are the hybrid HSE06's, with r²SCAN's beside them where those were obtained. The program is the DFT code, a plane-wave PAW code, at 420 eV, with one mean-value k-point in each supercell. In every functional the cell is held at r²SCAN's lattice, and the host's sites and the distances between them are r²SCAN's. At each charge r²SCAN relaxed many starts in the small cell (sites, bonds made or broken, spins and random moves), and the best of those in the main cell. HSE06 then relaxed the best few at the charges that might be stable, with further starts where a carrier might settle on one atom. Charged cells have Kumagai and Oba's correction (Phys. Rev. B 89, 195205), by our own code, with the static permittivity. Band edges are the perfect crystal's in the same functional, a hybrid's from a coarse mesh plus r²SCAN's change to a fine one, and they aren't shifted to the measured gap. As a check of the size, r²SCAN's lowest structures were relaxed again in the large cell. There is no spin–orbit coupling, dispersion term or vibrational energy. Each run's spin is collinear and fixed. Open shells with no net spin were tried only on dangling bonds in a covalent crystal, or where some moments had turned over by themselves. Holes on separate anions were mostly tried only with parallel spins, so their net spin is undecided.", "known_error": "Against 60 measured levels of pairs, most of them in Si and none a deep one in an oxide, this method's HSE06 missed by 0.09 eV on average and by at most 0.42, so close levels or spins may be in the wrong order, and 14 of the 60 came out metastable or at or beyond a band's edge. Against 18 measured binding energies HSE06 missed by 0.21 eV on average and by at most 0.74, nearly always binding too strongly. Other functionals' values weren't checked against measurements. Levels in wide-gap oxides and nitrides are probably less sure, since they move with the share of exact exchange. The large cell moved about 95% of r²SCAN's levels and bindings by 0.09 eV or less, though it tends to move a layered host's further. Searching 61 defects again, with three times the random moves, found a lower state in HSE06 for 5 of them, by 0.2 to 0.5 eV, and at 7 of 183 stable charges.", "definitions": "The two parts are nearest neighbours of their kinds of site, and an interstitial lies beside its partner or on an atom beside it. A binding energy is the separate parts' energy less the pair's, so it's positive where they attract. At a fixed charge the parts share it in the cheapest way that their counted states allow, which may leave a hole (h⁺) or an electron (e⁻) to the crystal. At a given Fermi level each has its own stable charge, and electrons come and go at that level. A neutral defect is the lowest of its neutral state and its charged ones with their carriers given to the crystal, at the band's edge or self-trapped. Each charge has the lowest sites, shape and spin that were found for it, so a level may join states on unlike sites. Levels are thermodynamic. Stable charges, structures and unlabelled values are HSE06's. A level at or just beyond an edge is of a localised state, and may lie inside the real gap, above all where HSE06's is too narrow. Another functional's values are for the same charges, from its own valence band, and may lie outside its own gap. They're left out where no such state was obtained in it, or its lowest isn't counted. A state isn't counted if a carrier has over 30% of its weight spread on the far half of the atoms, so shallow, hydrogen-like levels are missing, and such a donor or acceptor shows as charged across the gap. Nor is one in which the host breaks down at an extreme charge, by joining its anions with more holes than the parts bring or by further atoms leaving their sites, though most that have a milder charge's shape do count, as do most pairs with v_O at +2. Such states weren't searched in full. A state's energy is its cell's less the perfect cell's, with its electrons exchanged at the valence band's top and no reservoir for its atoms. Its nearest atoms are in Å from its middle. An atom's moment is the spin in its share of the cell, which can be a neighbour's dangling bond's. A small v is a vacancy.", "notes_with_values_in_HSE06_unless_they_name_another_method": [], "band_gap_eV": {"HSE06": 0.61, "r2SCAN": 0.37}, "binding_energies": {"at_fixed_charge": [{"reaction": "Na_Sn(-1) + Na_Sn(-1) → Na_Sn–Na_Sn(-2)", "binding_eV": {"HSE06": -0.15, "r2SCAN": -0.17, "r2SCAN_in_the_large_cell": -0.14}}], "by_fermi_level_in_HSE06": [{"fermi_level": "the valence band's top", "reaction": "Na_Sn(-1) + Na_Sn(-1) → Na_Sn–Na_Sn(-2)", "binding_eV": {"HSE06": -0.15}}, {"fermi_level": "mid-gap", "reaction": "Na_Sn(-1) + Na_Sn(-1) → Na_Sn–Na_Sn(-2)", "binding_eV": {"HSE06": -0.15}}, {"fermi_level": "the conduction band's bottom", "reaction": "Na_Sn(-1) + Na_Sn(-1) → Na_Sn–Na_Sn(-2)", "binding_eV": {"HSE06": -0.15}}], "between_neutral_defects_in_HSE06": {"binding_eV": {"HSE06": -0.15}, "with_their_carriers_in_the_crystal": ["Na_Sn–Na_Sn(-2)", "Na_Sn(-1)"]}, "further_apart_in_r2SCAN": {"charge": -2, "about": "Some pairings beyond nearest neighbours, on the nearest pair's kinds of site, each relaxed once at its spin, with no search. A negative energy means that it's bound more strongly.", "pairings": [{"sites_apart_Å": 4.94, "energy_above_the_nearest_pair_eV": {"r2SCAN": -0.05}}]}}, "stable_charges_in_HSE06": [-2], "charge_transition_levels": [], "parts_alone": {"Na_Sn": {"stable_charges_in_HSE06": [-1], "charge_transition_levels": []}}, "states": [{"method": "HSE06", "charge": -2, "stable_for_fermi_levels_eV": [0.0, 0.61], "net_spin_μB": 0, "structure": "One Na lies on a 4-fold site of Sn, with 4 O at 2.28 to 2.32 Å. One Na lies on a 4-fold site of Sn, with 4 O at 2.28 to 2.32 Å. Those two atoms are 4.10 Å apart.", "energy_eV": {"HSE06": 9081.879}, "of_which_Kumagai_Oba_correction_eV": 0.769, "nearest_atoms": ["Na -0.99 -1.02 1.48", "Na 0.99 1.02 -1.48", "O 0.96 3.01 -2.59", "O -0.97 -3.01 2.59", "O 3.02 0.97 -2.54", "O -3.02 -0.97 2.54", "O -0.95 1.03 2.54", "O 0.95 -1.03 -2.54", "O 1.08 -0.98 2.52", "O -1.08 0.98 -2.52"]}], "search": {"charges_tried": [-4, -3, -2, -1, 0], "r2SCAN_relaxations_in_the_small_cell": 188, "r2SCAN_relaxations_in_the_main_cell": 8, "HSE06_relaxations": 1}, "host_crystal": {"lattice": "relaxed in r²SCAN", "primitive_cell_Å": ["3.8076 0.0000 0.0000", "0.0000 3.8076 0.0000", "0.0000 0.0000 4.9395"], "atoms_Å": ["Sn 0.9519 0.9519 1.1471", "Sn 2.8557 2.8557 3.7924", "O 2.8557 0.9519 0.0000", "O 0.9519 2.8557 0.0000"], "static_permittivity_in_r2SCAN_xx_yy_zz": [20.8, 20.8, 11.6], "supercells": {"small": {"atoms": 72, "nearest_image_Å": 11.3}, "main": {"atoms": 120, "nearest_image_Å": 13, "matrix": [[-1, -2, 2], [2, 1, 2], [-2, 3, 0]], "k_point": [0.23, -0.23, -0.25]}, "large": {"atoms": 240, "nearest_image_Å": 17}}}, "run_times": ["search of many r²SCAN relaxations, four at a time, in the small cell, 6 runs (72 atoms): 700 to 1,126 s each on 16 vCPUs (AMD EPYC).", "r²SCAN relaxation, in the main cell, 11 runs: 52 to 154 s each on 8 vCPUs (AMD EPYC, Intel Xeon).", "HSE06 band edges, in the primitive cell (4 atoms): 7 s on 32 vCPUs (AMD EPYC).", "r²SCAN band edges, in the primitive cell, 2 runs (4 atoms): 6 to 8 s each on 32 vCPUs (AMD EPYC).", "HSE06 relaxation, in the main cell, 2 runs: 6 s each on one H100.", "r²SCAN relaxation, in the large cell, 2 runs: 5 to 7 s each on one H100."]}